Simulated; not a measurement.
{"formula": "C13H7Cl3O3", "space_group": "P-1", "property": "refractive index and optical absorption", "method": {"name": "r²SCAN+rVV10 by independent particles, moved to HSE06's gap, without excitons, local fields, phonons or spin–orbit coupling", "program": "dft", "known_error": "In our tests on three crystals of molecules or rare-gas atoms the refractive index was 6 to 9% too high, partly because their relaxed cells are denser than the measured ones."}, "notes": ["Local fields, which are strong in a molecule or a molecular ion, would lower the index most along its bonds, and can halve the birefringence, though they hardly changed a carbonate's.", "The onsets rest on HSE06's gap, which is too narrow in such crystals, and leave out excitons, which lower a real edge and so take back much of that error, or reverse it. In our two tests, that gap lay 0.3 and 0.4 eV above the measured edge of absorption.", "Coordinates of k are in the reciprocal axes of the conventional cell.", "The remaining notes are on the crystal's structure and ground state.", "In a crystal of molecules, the gap in r²SCAN+rVV10 was typically 35 to 45% narrower than by G₀W₀ in our tests."], "structure": {"cell": {"a": 5.792, "b": 9.211, "c": 11.893, "alpha": 108.19, "beta": 99.18, "gamma": 93.31}, "sites": [["C", "2i", 0.0559, 0.4911, 0.3075], ["C", "2i", 0.076, 0.7073, 0.4896], ["C", "2i", 0.0891, 0.9216, 0.6717], ["C", "2i", 0.134, 0.0462, 0.3762], ["C", "2i", 0.1496, 0.2592, 0.5592], ["C", "2i", 0.1634, 0.471, 0.7401], ["C", "2i", 0.1579, 0.3615, 0.2333], ["C", "2i", 0.1735, 0.5807, 0.4208], ["C", "2i", 0.1923, 0.8012, 0.6061], ["C", "2i", 0.2245, 0.7048, 0.8935], ["C", "2i", 0.2506, 0.1344, 0.4888], ["C", "2i", 0.2659, 0.3502, 0.6756], ["C", "2i", 0.3211, 0.771, 0.0301], ["H", "2i", 0.1781, 0.9933, 0.7609], ["H", "2i", 0.2125, 0.9505, 0.3228], ["H", "2i", 0.3175, 0.7703, 0.8481], ["H", "2i", 0.3429, 0.5525, 0.4566], ["H", "2i", 0.3633, 0.7753, 0.6422], ["H", "2i", 0.4221, 0.1106, 0.526], ["H", "2i", 0.4349, 0.3252, 0.7145], ["O", "2i", 0.0186, 0.2772, 0.1253], ["O", "2i", 0.2681, 0.5516, 0.8563], ["O", "2i", 0.3532, 0.3268, 0.2567], ["Cl", "2i", 0.1707, 0.6694, 0.1078], ["Cl", "2i", 0.2783, 0.9677, 0.0824], ["Cl", "2i", 0.3767, 0.252, 0.9462]], "relaxed_in": "r²SCAN+rVV10", "starting_structure": "a measured one from the Crystallography Open Database"}, "values": {"refractive_index_at_long_wavelengths": 1.88, "electronic_permittivity": 3.52, "refractive_index_at_589_nm": 1.96, "refractive_index_at_589_nm_by_polarisation": {"at 43° from b": 1.63, "at 36° from a": 1.99, "at 52° from b": 2.21}, "birefringence_at_long_wavelengths": 0.473, "birefringence_at_589_nm": 0.579, "abbe_number": 12, "onset_of_direct_absorption_at_1_per_μm_eV": 3.12, "onset_above_band_gap_eV": 0.0, "onset_of_direct_absorption_at_10_per_μm_eV": 3.24, "direct_absorption_at_589_nm_per_μm": 0, "efficiency_of_an_ideal_solar_cell_0.5_μm_thick_by_direct_absorption_percent": 3.2}, "ground_state": {"method": "r²SCAN+rVV10", "program": "dft", "energy_above_hull_meV_per_atom": 272, "magnetic_order": "none"}, "notes_on_the_results": {"notes": ["Every transition is moved up by 0.67 eV, which makes the least direct gap 3.12 eV, as in HSE06. That is also its band gap.", "The transition across r²SCAN+rVV10's least direct gap, at the zone-boundary point k = (0.5, 0.5, −0.5), is weak: its Kane energy 2|p|²/m is 0.36 eV, as a mean over polarisations. The first transition at that point whose mean Kane energy is 1 eV or more lies 1.02 eV higher.", "Some polarisation reaches 1 per μm at 3.12 eV, and at 4.65 eV all of them do, a spread of 1.53 eV. The first polarisation lies at 48° from a and the last at 42° from b, 77° apart. In between, the strongest absorption falls back to 0.32 per μm, at 4.09 eV.", "Up to 10 eV, the mean ε₂, smoothed by 0.1 eV, has peaks of 0.97 at 3.3 eV, 6.8 at 4.4 eV, 2.2 at 5.5 eV and 1.6 at 7.2 eV.", "Sunlight (AM1.5G) offers 1.3 mA/cm² above the band gap of 3.12 eV, of which a film 500 nm thick on a mirror, with no reflection at its front, absorbs 1.2. With only the radiative loss of a perfect absorber with that gap, a film's efficiency would be 3.2%."]}, "run_times": {"this_property": ["HSE06 single point with band energies (52 atoms, 20 k-points, bands at 8 k-points): 50 s on 32 vCPUs (Intel Xeon).", "r²SCAN+rVV10 single point with independent-particle optics (52 atoms, 30 k-points, 234 bands, k·p interpolation between the k-points): 83 s on 16 vCPUs (Intel Xeon).", "r²SCAN+rVV10 single point with independent-particle optics (52 atoms, 30 k-points, 1 k-point for the optics, 70 empty bands): 38 s on 16 vCPUs (Intel Xeon).", "Together these used 59 vCPU-minutes."]}}